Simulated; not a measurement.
{"formula": "NaV2O4", "space_group": "Pmc2_1", "property": "orbital make-up of the electronic states", "method": {"name": "r²SCAN+U (U = 1 eV on V), with Löwdin's projections of the states", "program": "our DFT code", "known_error": "In our tests on eleven compounds of Cr to Ni, VASP's U, which acts on other orbitals than our DFT code's, gave the d states 1 to 9 points more of the valence edge, in one made the lowest empty state another band's, and moved the d states' centre up by up to 0.4 eV and the anion's p down by up to 0.6 in the five where those were compared, while another choice of orbitals often changes a share by 10 to 60% of itself."}, "notes": ["Our DFT code projects the states on free atoms' orbitals, made orthogonal by Löwdin's method, and our own script averages over energy, so counts and shares are approximate.", "A shell's centre is the mean energy of the middle 80% of its filled states, over all its element's atoms, and its marks are the means around their 10% and 90% points. Its count includes its share of the bonds, so a formally empty shell has one too.", "What a shell has below the lowest energy that is counted, as in the 2s bands of N, O and F, is left out, so its count can be short.", "Energies are from the valence-band top, and states are counted down to −12 eV. A shell may have gaps between its marks, so its centre is a mean and needn't be a level. Weight in a distant band can pull a mark far out, and the centre too.", "The U lowers the filled states of the shell that it acts on and raises the empty ones, so these figures depend on its size.", "The shares of the highest filled and the lowest empty state are means over any states that are degenerate with them. Those within 0.3 eV can differ, since a flatter band nearby can outweigh that state.", "The rest of the states lies in shells that aren't named, such as most elements' outer s, or in no orbital, as between the atoms. Most metals' empty p shells aren't projected on, so their neighbours' counts and shares take in part of that weight.", "The remaining notes are on the crystal's structure and ground state.", "In our tests on oxides, the gap in r²SCAN with a U missed measured ones by 0.5 eV on average, and was about as often too wide as too narrow.", "r²SCAN+U can choose the wrong magnetic order, or give one to a crystal that really has none.", "With a U, an order of the d orbitals can distort a crystal far more than it really does."], "caution": "The crystal's structure or ground state is in some doubt; see the notes after the results.", "structure": {"cell": {"a": 2.96, "b": 10.623, "c": 9.018}, "sites": [["Na", "2a", 0, 0.0988, 0], ["Na", "2b", 0.5, 0.3996, 0.4891], ["V", "2a", 0, 0.1422, 0.6802], ["V", "2a", 0, 0.3539, 0.1647], ["V", "2b", 0.5, 0.1424, 0.3263], ["V", "2b", 0.5, 0.3634, 0.8111], ["O", "2a", 0, 0.0366, 0.2627], ["O", "2a", 0, 0.2671, 0.3567], ["O", "2a", 0, 0.3274, 0.6718], ["O", "2a", 0, 0.3962, 0.9663], ["O", "2b", 0.5, 0.1039, 0.5286], ["O", "2b", 0.5, 0.1766, 0.8203], ["O", "2b", 0.5, 0.2296, 0.1358], ["O", "2b", 0.5, 0.4598, 0.2326]], "relaxed_in": "r²SCAN+U (U = 1 eV on V)", "starting_structure": "a calculated one from the Materials Project"}, "values": {"filled_shells": {"V 3d": {"electrons_per_atom": 3.0, "centre_eV": -3.31, "lower_mark_eV": -6.4, "upper_mark_eV": -0.4}, "O 2p": {"electrons_per_atom": 5.0, "centre_eV": -4.5, "lower_mark_eV": -6.4, "upper_mark_eV": -2.7}}, "shares_within_0.3_eV_of_the_valence_band_top_percent": {"V 3d": 78, "O 2p": 20, "the rest": 2}, "shares_within_0.3_eV_of_the_conduction_band_bottom_percent": {"V 3d": 83, "O 2p": 15, "the rest": 2}, "shares_of_the_highest_filled_state_percent": {"V 3d": 78, "O 2p": 19, "the rest": 2}, "shares_of_the_lowest_empty_state_percent": {"V 3d": 88, "O 2p": 10, "the rest": 2}, "other_spins_edge_below_the_valence_band_top_eV": 2.02, "other_spins_edge_above_the_conduction_band_bottom_eV": 1.07, "top_and_bottom_have_opposite_spins": false}, "ground_state": {"method": "r²SCAN+U", "program": "our DFT code", "energy_above_hull_meV_per_atom": 0, "magnetic_order": "ferromagnetic"}, "notes_on_the_results": {"notes": ["The remaining notes are on the crystal's structure and ground state.", "The crystal's structure is within 0.1 Å of space group Pnma.", "The crystal's relaxation began in space group Pnma with 28 atoms in the primitive cell, and didn't keep that symmetry.", "The electrons with a U may settle in several states, and this is the lowest that a search found in this cell."]}, "run_times": {"this_property": ["Our DFT code, r²SCAN+U single point with density of states (28 atoms, 120 k-points, 684-point k-mesh for the density of states, spin-polarised): 3.5 min on 16 vCPUs (AMD EPYC)."]}}